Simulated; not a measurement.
{"formula": "Tl3Cu2F7", "space_group": "I4/mmm", "property": "magnetic ground state among collinear orders", "method": {"name": "r²SCAN", "program": "dft", "known_error": "On oxides and halides that come out as metals without a U in our tests, it told rightly whether a magnet has a net moment or is an antiferromagnet in 25 of 44, and gave moments to 32 of 38 that have no magnetic order. Its competing phases and elements may have used any of our builds. Put on one zero, their energies agreed within 0.13 meV per atom in nine of ten, but about one magnetic run in fifty ended in another state."}, "notes": ["The moments are spins alone, and a site's is that within a sphere whose radius is about 0.4 of its atom's shortest bond.", "A label such as F2 counts that element's sites, in the structure's order.", "The values with spin–orbit coupling rest on a further run, with no atom moved and the spins started along c. All the others leave it out.", "Without a U, r²SCAN can turn an insulating oxide or halide with moments into a metal.", "r²SCAN can give a metal moments that are too large, or that the real one lacks, and can choose the wrong order."], "caution": "Some of these results are doubtful; see the notes after them.", "structure": {"cell": {"a": 4.185, "c": 21.376}, "sites": [["Tl", "2a", 0, 0, 0], ["Tl", "4e", 0, 0, 0.1822], ["Cu", "4e", 0, 0, 0.4085], ["F", "2b", 0, 0, 0.5], ["F", "4e", 0, 0, 0.3205], ["F", "8g", 0, 0.5, 0.0929]], "relaxed_in": "r²SCAN", "starting_structure": "a calculated one from the Alexandria database"}, "values": {"magnetic_order": "antiferromagnetic", "kind_of_order_is_decided_in_this_method": true, "net_moment_μB_per_formula_unit": 0.0, "site_moments_μB": {"Cu": [0.75, -0.75], "F2": [0.08, -0.08], "F3": [0.05, -0.05]}, "with_spin_orbit": {"sizes_of_spin_moments_μB": {"Cu": 0.74}}, "without_it_on_the_same_k_points": {"sizes_of_spin_moments_μB": {"Cu": 0.75}}, "list_of_orders": [{"order": "spins opposed in all of the Cu–Cu pairs at 3.96 Å, none at 4.15 Å and none at 7.44 Å", "energy_meV_per_magnetic_atom": -17.0}, {"order": "the ground state's order (spins opposed in all of the Cu–Cu pairs at 3.96 Å, none at 4.15 Å and all at 7.44 Å)", "energy_meV_per_magnetic_atom": -16.8}, {"order": "parallel spins", "energy_meV_per_magnetic_atom": 0}, {"order": "spins opposed in none of the Cu–Cu pairs at 3.96 Å, none at 4.15 Å and all at 7.44 Å", "energy_meV_per_magnetic_atom": 0.5}, {"order": "spins opposed in all of the Cu–Cu pairs at 3.96 Å, all at 4.15 Å and half at 7.44 Å", "energy_meV_per_magnetic_atom": 12.7}]}, "ground_state": {"method": "r²SCAN", "program": "dft", "energy_above_hull_meV_per_atom": 25}, "notes_on_the_results": {"notes": ["By their coarse meshes of k-points, the list's energies can be several meV off.", "Spins are opposed in all of the Cu–Cu pairs at 3.91 Å and in none at 4.18 Å. The spins form alternating (001) layers, 3.9 to 6.8 Å apart. The pairs that F bridges at over 140° are Cu–F–Cu at 3.91 Å (180°), all opposed; and Cu–F–Cu at 4.18 Å (178°), all parallel.", "This is the lowest state found from nine collinear starts. The list's distances and energies, per Cu, are from rougher runs with fewer k-points, on the structure relaxed from parallel spins. With the two compared states relaxed and with the full k-points, this state lies 18.5 meV per Cu below parallel spins. The order that is lowest in the list has no final run to set against this one, so the pattern of the opposed spins is in doubt. The list leaves out further states, from +2.8 up.", "The Cu ions lie on a symmetry axis and, by a rough count from the net moment, may have their d level partly filled, and no run started from a Jahn–Teller distortion that alternates from ion to ion. So r²SCAN could have missed a gap that needs such a distortion, or an order of the orbitals or charges."]}}